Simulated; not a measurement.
{"formula": "KCN", "space_group": "Pmmn", "property": "relaxed structure and ground state", "method": {"name": "r²SCANh", "program": "dft", "in_general": "The crystal is relaxed with density functional theory in a plane-wave PAW code, using r²SCANh, a hybrid of r²SCAN with a tenth of exact exchange, with spin. DFT starts from a learned potential's guess (PET-MAD or PET-OMat) where that lies near the starting structure, and from the starting structure too where the guess goes far. A few collinear magnetic orders are tried wherever a moment survives, and the relaxation keeps the starting symmetry unless such an order lowers it. All this is at 0 K, for perfectly ordered crystals, without zero-point energy, spin–orbit coupling, a Hubbard U or long-range dispersion forces. Here r²SCAN relaxes each crystal first and searches its magnetic orders. r²SCANh then relaxes it again on a coarser k-mesh, and its energy is corrected to the usual mesh by the change that r²SCAN shows between the two. That leaves an error of about 2 meV per atom in an insulator, and up to 20 in a metal. Where both functionals give a crystal no moments and a gap of over 0.15 eV, and r²SCAN shows that the coarser mesh displaces its structure, that is corrected in the same way.", "caveats": ["At room temperature it is cubic, with its CN ions oriented at random. This is the ordered orthorhombic form that it takes when cold."]}, "values": {"volume_Å3_per_atom": 22.51, "density_g_per_cm3": 1.6, "formation_energy_eV_per_atom": -0.374, "band_gap_eV": 6.61, "least_direct_gap_eV": 6.86, "magnetic_order": "none"}, "structure": {"origin_choice": 2, "cell": {"a": 4.198, "b": 6.078, "c": 5.292}, "sites": [["K", "2a", 0.25, 0.25, 0.2232], ["C", "2b", 0.25, 0.75, 0.3601], ["N", "2b", 0.25, 0.75, 0.1399]], "relaxed_in": "r²SCANh", "starting_structure": "a calculated one from the Materials Cloud three-dimensional crystals database, as copied in the data set Massive Atomic Diversity", "before_relaxation": {"space_group": "Pmmn", "origin_choice": 2, "cell": {"a": 4.145, "b": 6.061, "c": 5.267}, "sites": [["K", "2a", 0.25, 0.25, 0.2275], ["C", "2b", 0.25, 0.75, 0.3602], ["N", "2b", 0.25, 0.75, 0.1366]]}}, "notes_on_the_results": {"notes": ["Relaxed KCN: space group Pmmn, 6 atoms in the primitive cell, 22.51 Å³ per atom, 1.60 g/cm³", "Neighbours: K has 4 N (2 at 2.85 and 2 at 3.07 Å) and 4 C (2 at 3.04 and 2 at 3.12 Å) [2 more C at 3.73 Å]. C has 1 N at 1.17 Å and 4 K (2 at 3.04 and 2 at 3.12 Å). N has 1 C at 1.17 Å and 4 K (2 at 2.85 and 2 at 3.07 Å).", "Formation energy: −0.374 eV per atom, from bcc K (space group Im-3m), graphite (space group P6_3/mmc) and N₂ molecules.", "Magnetism: no moments.", "r²SCAN had relaxed the crystal to 22.57 Å³ per atom.", "Band gap (r²SCANh): 6.61 eV, indirect, from the zone-boundary point k = (0, 0, 0.5) to Γ. The least direct gap is 6.86 eV, at a point near k = (0, 0, 0.27). On this structure r²SCAN's gap is 5.70 eV, and its least direct gap is 5.94 eV. Here k is in the reciprocal axes of the conventional cell."]}, "run_times": {"this_calculation": ["r²SCAN single point, 4 runs (6 atoms): from 4 s (72 k-points, spin-polarised) to 6 s (280 k-points) on 4 vCPUs, summing to 18 s.", "r²SCAN relaxation (6 atoms, 72 k-points, 5 steps): 4 s on 4 vCPUs (AMD EPYC).", "r²SCANh relaxation (6 atoms, 36 k-points, 8 steps): 12 s on 16 vCPUs (Intel Xeon).", "r²SCAN single point with band energies, 3 runs (6 atoms, 72 k-points): from 5 s (bands at 25 k-points) to 9 s (bands at 111 k-points) on 4 vCPUs (Intel Xeon), summing to 19 s.", "r²SCANh single point with band energies (6 atoms, 54 k-points, bands at 3 k-points): 7 s on 16 vCPUs (AMD EPYC).", "Together these used 7.8 vCPU-minutes."]}}